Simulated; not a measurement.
{"formula": "Rb8ThMo6O24", "space_group": "C2/c", "property": "relaxed structure and formation energy", "method": {"name": "r²SCAN", "program": "our DFT code", "known_error": "On oxides and halides in our tests, it missed measured formation enthalpies by 0.07 eV per atom and volumes by 1% on average. Its competing phases and elements may have used any of our builds. Put on one zero, their energies agreed within 0.13 meV per atom in nine of ten, but about one magnetic run in fifty ended in another state."}, "notes": ["A learned potential took the relaxation's first steps, and DFT finished it. No distortion of lower symmetry was looked for, except any that an order of spins or orbitals brings, so the crystal may be unstable against one.", "The values with spin–orbit coupling rest on a further run, with no atom moved. All the others leave it out. In our tests on ThN and ThTe, the coupling raised the formation energy by 0.01 eV per atom in our DFT code, but by 0.06 and 0.03 in VASP.", "The hull is built from a list of measured and predicted phases of these elements, in the same method. Most of those were relaxed by a learned potential and then loosely by DFT, which in a few left the potential's cell as it was.", "In our tests the cohesive energies of 22 transition metals missed by 0.4 eV per atom on average, and a compound carries its elements' errors in proportion.", "In our tests the cohesive energies of Th to Cm missed by up to 1 eV per atom.", "A label such as Rb1 counts that element's sites, in the structure's order.", "The formation energy is relative to bcc Rb, fcc Th, bcc Mo and O₂ molecules.", "Our list of phases has no other structure of this formula, so none was compared.", "Thorium has no stable isotope, so this crystal is radioactive.", "In a wide-gap oxide of Ti, V, Nb, Ta, Mo or W, the gap in r²SCAN is typically 0 to 15% below the measured edge of absorption, by our tests."], "structure": {"cell": {"a": 10.732, "b": 18.042, "c": 15.07, "beta": 103.33}, "sites": [["Rb", "4e", 0, 0.0849, 0.25], ["Rb", "4e", 0, 0.4092, 0.25], ["Rb", "8f", 0.0773, 0.2472, 0.046], ["Rb", "8f", 0.1015, 0.4214, 0.5456], ["Rb", "8f", 0.1095, 0.0761, 0.5501], ["Th", "4e", 0, 0.7303, 0.25], ["Mo", "8f", 0.192, 0.4076, 0.8547], ["Mo", "8f", 0.2031, 0.0848, 0.8428], ["Mo", "8f", 0.2079, 0.249, 0.3499], ["O", "8f", 0.1203, 0.1739, 0.8299], ["O", "8f", 0.1186, 0.2443, 0.6363], ["O", "8f", 0.1237, 0.0217, 0.899], ["O", "8f", 0.1246, 0.3271, 0.8958], ["O", "8f", 0.1247, 0.4873, 0.8902], ["O", "8f", 0.1358, 0.3852, 0.7359], ["O", "8f", 0.1371, 0.2504, 0.2335], ["O", "8f", 0.1387, 0.4052, 0.094], ["O", "8f", 0.1414, 0.0928, 0.105], ["O", "8f", 0.1527, 0.3254, 0.4019], ["O", "8f", 0.1624, 0.1679, 0.3988], ["O", "8f", 0.2076, 0.0465, 0.7369]], "relaxed_in": "r²SCAN", "before_relaxation": {"source": "a measured one from the Crystallography Open Database", "space_group": "C2/c", "cell": {"a": 10.716, "b": 18.059, "c": 14.994, "beta": 103.42}, "sites": [["Rb", "4e", 0, 0.0862, 0.25], ["Rb", "4e", 0, 0.4111, 0.25], ["Rb", "8f", 0.0806, 0.2472, 0.0452], ["Rb", "8f", 0.1013, 0.4208, 0.5455], ["Rb", "8f", 0.1069, 0.0777, 0.5498], ["Th", "4e", 0, 0.7307, 0.25], ["Mo", "8f", 0.1928, 0.4083, 0.8543], ["Mo", "8f", 0.2021, 0.0852, 0.8436], ["Mo", "8f", 0.2075, 0.2491, 0.3499], ["O", "8f", 0.1195, 0.1741, 0.8315], ["O", "8f", 0.119, 0.2452, 0.636], ["O", "8f", 0.1251, 0.0204, 0.8987], ["O", "8f", 0.1255, 0.3272, 0.8955], ["O", "8f", 0.1265, 0.4874, 0.8912], ["O", "8f", 0.135, 0.3871, 0.7349], ["O", "8f", 0.1371, 0.2492, 0.233], ["O", "8f", 0.1391, 0.4058, 0.0949], ["O", "8f", 0.1412, 0.0919, 0.1047], ["O", "8f", 0.152, 0.326, 0.4], ["O", "8f", 0.1606, 0.1692, 0.3995], ["O", "8f", 0.2049, 0.0487, 0.7367]]}}, "values": {"formation_energy_eV_per_atom": -2.419, "energy_above_hull_meV_per_atom": 0, "cohesive_energy_eV_per_atom": 5.34, "band_gap_eV": 4.47, "gap_is_direct": true, "least_direct_gap_eV": 4.47, "density_g_per_cm3": 4.39, "volume_Å3_per_atom": 18.2, "magnetic_order": "none", "formation_energy_with_spin_orbit_eV_per_atom": -2.418, "band_gap_with_spin_orbit_eV": 4.47, "least_direct_gap_with_spin_orbit_eV": 4.47, "dimensions_of_bonding": 3, "is_polar": false, "nearest_neighbours_Å": {"Mo–O": 1.74, "Th–O": 2.32, "Rb–O": 2.75}, "neighbours": {"Rb1 and Rb4": "10 O at 2.88 to 3.46 Å [more O from 3.90 Å]", "Rb2": "10 O at 2.91 to 3.26 Å", "Rb3": "10 O at 2.75 to 3.64 Å", "Rb5": "9 O at 2.82 to 3.29 Å [1 more O at 3.81 Å]", "Th": "8 O at 2.32 to 2.58 Å [ThO₈ square antiprism]", "Mo1, Mo2 and Mo3": "4 O at 1.74 to 1.83 Å [MoO₄ tetrahedron, angles 95 to 115°]", "O1": "1 Mo at 1.83 Å, 1 Th at 2.32 Å and 2 Rb at 3.64 Å", "O2": "1 Mo at 1.83 Å, 1 Th at 2.40 Å and 3 Rb (1 at 3.05, 1 at 3.29 and 1 at 3.46 Å)", "O3": "1 Mo at 1.75 Å and 4 Rb (3 at 2.91 to 3.02 and 1 at 3.40 Å)", "O4": "1 Mo at 1.79 Å, 1 Th at 2.52 Å and 3 Rb (1 at 2.83, 1 at 3.25 and 1 at 3.39 Å)", "O5, O8, O9, O10 and O11": "1 Mo at 1.75 to 1.76 Å and 4 Rb at 2.91 to 3.22 Å", "O6": "1 Mo at 1.80 Å, 1 Th at 2.58 Å and 1 Rb at 2.88 Å", "O7 and O12": "1 Mo at 1.74 to 1.75 Å and 3 Rb (1 at 2.75 to 2.82 and 2 at 3.20 to 3.36 Å)"}, "shortest_distances_of_other_pairs_Å": {"Th–Mo": 3.38, "Rb–Rb": 3.65, "Rb–Mo": 3.75}, "lowest_mixture_of_other_formulas": [{"formula": "Rb4ThMo4O16", "space_group": "C2/c", "share_of_atoms": 0.641, "formation_energy_eV_per_atom": -2.491, "structure_is_from": "the Materials Project"}, {"formula": "Rb2MoO4", "space_group": "C2/m", "share_of_atoms": 0.359, "formation_energy_eV_per_atom": -2.275, "structure_is_from": "the Materials Project"}], "energy_above_that_mixture_meV_per_atom": -5}, "measured": ["Measured at an unlisted temperature: a = 10.716 Å, b = 18.059 Å, c = 14.994 Å and β = 103.42° (Xiao et al., Inorganic Chemistry, 2014; COD 4337665). The relaxed volume is 0.6% larger. In the measured cell, the relaxed fractional coordinates put every atom within 0.05 Å of its measured place.", "Measured on Rb8Th(MoO4)6 (monoclinic): density 4.41 g/cm³ (single crystal).", "Measured: volume 18.09 Å³/atom (293 K, diffraction)."], "notes_on_the_results": {"notes": ["Through its 8 O, Th shares edges with 2 Mo, and corners with 4 Mo. Through its 4 O, Mo1 shares an edge with 1 Th. Through their 4 O, Mo2 and Mo3 each share a corner with 1 Th. That count leaves out Rb.", "The relaxed crystal is itself among the listed phases, one from the Materials Project, and the Materials Project or the COD lists a sample in its space group.", "No moments survive from a start with parallel spins.", "The band gap is direct, at the zone-boundary point k = (0.5, 0.5, −0.5). The conduction bands are as low at a point near k = (0.58, 0, 0.23), to within 0.01 eV. Here k is in the reciprocal axes of the conventional cell."]}, "run_times": {"relaxation_and_ground_state": ["The learned potential PET-MAD, first guess at the structure, which DFT may not use (78 atoms): 24 s on 4 vCPUs (AMD EPYC).", "Our DFT code, r²SCAN single point, 3 runs (78 atoms): from 12 s (9 k-points) to 68 s (30 k-points) on 16 vCPUs, summing to 98 s.", "Our DFT code, r²SCAN relaxation (78 atoms, 8 k-points, 6 steps): 20 s on 16 vCPUs (AMD EPYC).", "Our DFT code, r²SCAN single point with band energies, 2 runs (78 atoms, 8 k-points): 47 s (bands at 38 k-points) and 89 s (bands at 52 k-points) on 16 vCPUs.", "Our DFT code, r²SCAN+SOC single point with band energies (78 atoms, 9 k-points, bands at 11 k-points): 86 s on 16 vCPUs (Intel Xeon).", "Together these used 92 vCPU-minutes."]}}